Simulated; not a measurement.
{"formula": "HgPd4F12", "space_group": "I4/mmm", "property": "electric field gradients and quadrupole couplings", "method": {"name": "r²SCAN", "program": "dft", "known_error": "These runs use the DFT code's usual PAW data, as the ground state did."}, "notes": ["The gradients are for atoms at rest. Vzz is the tensor's principal value of largest size. A coupling is the size of eQVzz/h, for the isotope's tabulated quadrupole moment Q (Stone, IAEA, INDC(NDS)-0833, 2021). A site's number counts its element's sites in the structure's order.", "Spin–orbit coupling is left out, which can move the gradients at and beside Hg. In our tests it moved some heavy elements' by next to nothing, and Bi's in Bi₂Se₃ by over half.", "We haven't compared a gradient at Hg with measurement, so the known error doesn't cover it.", "The gradients are those of the magnetic state, whose order, uneven filling of the orbitals or slight distortion can give a site a gradient or an asymmetry that the structure's symmetry forbids. Where it makes a site's atoms differ, the largest is given. An NQR line leaves out the hyperfine field of that order, which would split it.", "The remaining notes are on the crystal's structure and ground state.", "Without a U, r²SCAN can turn an insulating oxide or halide with moments into a metal.", "r²SCAN can give a metal moments that are too large, or that the real one lacks, and can choose the wrong order."], "caution": "Some of these results are doubtful; see the notes after them.", "values": {"sites": {"Hg": {"Vzz_1e21_V_per_m2": -2.65, "asymmetry": 0.0, "Vzz_axis": "along c", "isotope": "201Hg", "quadrupole_coupling_size_MHz": 24.8, "highest_NQR_line_MHz": 12.4}, "Pd": {"Vzz_1e21_V_per_m2": null}, "F1": {"Vzz_1e21_V_per_m2": 22.3, "asymmetry": 0.29}, "F2": {"Vzz_1e21_V_per_m2": 14.9, "asymmetry": 0.66}}}, "structure": {"cell": {"a": 8.206, "c": 7.665}, "sites": [["Hg", "2a", 0, 0, 0], ["Pd", "8f", 0.25, 0.25, 0.25], ["F", "8h", 0.3028, 0.3028, 0], ["F", "16n", 0, 0.2375, 0.1853]], "relaxed_in": "r²SCAN", "starting_structure": "a calculated one from the Alexandria database"}, "ground_state": {"method": "r²SCAN", "program": "dft", "energy_above_hull_meV_per_atom": 36, "magnetic_order": "antiferromagnetic"}, "notes_on_the_results": {"notes": ["In 10²¹ V/m², Vzz comes out as +7.05 (asymmetry 0.78) at Pd. That isn't given as a value, since it's what is left of large parts that cancel, on which our codes have disagreed.", "At F1 and F2, a coarser mesh of k-points may change the gradient by up to a quarter, or by 0.04 × 10²¹ V/m² where it is small."]}, "run_times": {"this_property": ["r²SCAN single point with electric field gradients (17 atoms, 9×9×9 k-mesh, spin-polarised): 7.8 min on 4 vCPUs (Intel Xeon).", "r²SCAN single point with electric field gradients on a coarser k-mesh as a check (17 atoms, 7×7×7 k-mesh, spin-polarised): 2.0 min on 4 vCPUs (Intel Xeon).", "Together these used 39 vCPU-minutes."]}}